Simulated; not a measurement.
{"material": "amorphous Ti₀.₇Be₀.₃O₁.₇ on Si", "family": "amorphous insulators on silicon, germanium and other cubic channels", "design": {"channel": "Si", "host": "Ti", "guest": "Be", "share": 0.3, "nitrogen": 0}, "what": "one cell of amorphous Ti₀.₇Be₀.₃O₁.₇", "formula": "Be12Ti28O68", "method": "Quenched from the melt with the learned potential PET-MAD, which also gave the vibrations, and relaxed with its cell in r²SCAN (our DFT code). The gap with vibrations is from one snapshot, so its difference from the gap at rest is noisy. A gap is at Γ. It passes over one filled level for every 20 anions, and up to as many empty ones that are spread over fewer than ten atoms. Our DFT code is version 0.2.0, and VASP is version 6.6.1, in our patched build r10. PET-MAD gives forces in two ways, as the gradient of its energy and by a quicker direct prediction, which needn't agree with it. This cell was quenched with the gradient, and the glasses in the method's own check against measurements with the direct forces. The optical permittivity is from r²SCAN in VASP.", "check_against_measurements": {"summary": "This method failed its check, against internal photoemission from one group on 12 channels and photoemission from seven groups on silicon. Between channels, a change in the insulator's conduction edge over the channel's valence edge was 0.68 eV off (root mean square), where 0.5 was allowed and predicting no change gives 0.70. A change of insulator was 0.69 eV off for electrons, against 0.64, and 0.87 for holes, against 0.92. Without silica, both were about twice as far off as predicting no change. Against internal photoemission, the conduction edges of insulators other than silica lay 0.5 eV too low on silicon, on average, and 0.5 eV too high on germanium. Barriers for holes were 0.7 eV too high on average, and Al₂O₃'s and HfO₂'s on silicon 0.9 to 2.3 eV too high. Nine of the alloy channels weren't compared, SiGe among them. The channel's gap, which the barrier for electrons subtracts, is unchecked, as are the density, the permittivity and the bonds.", "properties": {}}, "caveats": ["By our own rule, a cell is partly crystallised if its cations' strongest Bragg peak is over half a perfect crystal's. Glassy ones have 0.15 to 0.4 of it, and some lie between.", "The hybrid's gaps of these glasses can miss those of real films by about 2 eV either way. Silica's is 9.9 eV against a measured 8.9 (Afanas'ev and Stesmans, 2000)."], "quench_ps": 14.1, "partly_crystallised": false, "density_g_cm3": 2.845, "optical_permittivity_zz": 3.797, "gap_ev": {"r2scan": 3.492, "hse06": 4.734, "dielectric_dependent_pbe0": 5.641, "dielectric_dependent_pbe0_with_vibrations": 5.404}, "cations": {"Be": {"anions_around": 3.417, "median_bond_angstrom": 1.586}, "Ti": {"anions_around": 5.036, "median_bond_angstrom": 1.88}}, "largest_force_left_ev_angstrom": 0.032, "structure_from_learned_potential": {"lattice_angstrom": [[11.361, 0.0, 0.0], [0.0, 11.361, 0.0], [0.0, 0.0, 11.361]], "sites_fractional": [["Ti", 0.9522, 0.3066, 0.4948], ["Be", 0.791, 0.5524, 0.7555], ["Ti", 0.0944, 0.4419, 0.2255], ["O", 0.0491, 0.9828, 0.8915], ["Be", 0.9231, 0.352, 0.7979], ["O", 0.8736, 0.07, 0.7084], ["Be", 0.2381, 0.6798, 0.5149], ["Ti", 0.4485, 0.5734, 0.0757], ["O", 0.3784, 0.0488, 0.8868], ["O", 0.0285, 0.6979, 0.9001], ["O", 0.2735, 0.7457, 0.4], ["Ti", 0.2271, 0.992, 0.8546], ["O", 0.8902, 0.9275, 0.5011], ["O", 0.0748, 0.8705, 0.4033], ["O", 0.1923, 0.2872, 0.1692], ["O", 0.7008, 0.481, 0.2265], ["Ti", 0.5673, 0.6661, 0.8304], ["O", 0.9705, 0.8264, 0.706], ["Be", 0.7168, 0.4022, 0.0974], ["Ti", 0.0931, 0.2988, 0.9955], ["Be", 0.2097, 0.8649, 0.4358], ["Ti", 0.0712, 0.0149, 0.0715], ["O", 0.8192, 0.2141, 0.5099], ["O", 0.9198, 0.6692, 0.4799], ["Ti", 0.4166, 0.404, 0.8161], ["O", 0.0894, 0.0474, 0.2365], ["O", 0.2143, 0.5226, 0.2833], ["Be", 0.48, 0.1393, 0.8855], ["Ti", 0.9828, 0.7971, 0.5291], ["O", 0.8919, 0.4931, 0.8318], ["O", 0.6081, 0.0921, 0.9149], ["O", 0.4925, 0.2769, 0.9046], ["O", 0.5576, 0.7998, 0.2953], ["O", 0.454, 0.5612, 0.9025], ["O", 0.7432, 0.5238, 0.6373], ["Ti", 0.6067, 0.6555, 0.2763], ["O", 0.1558, 0.3086, 0.6094], ["Ti", 0.63, 0.9339, 0.955], ["O", 0.226, 0.9946, 0.0298], ["Ti", 0.2122, 0.2621, 0.7478], ["Ti", 0.9145, 0.9541, 0.8039], ["O", 0.4204, 0.4153, 0.0982], ["O", 0.0392, 0.3281, 0.3283], ["O", 0.0376, 0.4726, 0.5139], ["O", 0.6656, 0.4215, 0.9566], ["Ti", 0.1595, 0.4773, 0.6204], ["Ti", 0.5368, 0.9453, 0.2124], ["O", 0.6295, 0.0655, 0.2222], ["O", 0.6973, 0.8813, 0.0978], ["O", 0.1434, 0.7488, 0.5874], ["O", 0.6312, 0.58, 0.4259], ["Ti", 0.6011, 0.5362, 0.5812], ["O", 0.5457, 0.6611, 0.676], ["O", 0.5636, 0.8201, 0.8668], ["O", 0.4822, 0.9365, 0.0588], ["O", 0.8077, 0.2705, 0.8397], ["O", 0.7882, 0.9241, 0.8893], ["O", 0.0915, 0.5799, 0.738], ["O", 0.6837, 0.2672, 0.3135], ["O", 0.8869, 0.6939, 0.0823], ["O", 0.0535, 0.3164, 0.8418], ["Ti", 0.1307, 0.1899, 0.3066], ["O", 0.6364, 0.2116, 0.6935], ["O", 0.4094, 0.9886, 0.2997], ["Ti", 0.8456, 0.5752, 0.1847], ["Ti", 0.8296, 0.8367, 0.1682], ["Ti", 0.5131, 0.2642, 0.6105], ["O", 0.5859, 0.6412, 0.1023], ["O", 0.1887, 0.1031, 0.7496], ["O", 0.3234, 0.6725, 0.1176], ["O", 0.9824, 0.8761, 0.0809], ["O", 0.7199, 0.615, 0.8545], ["O", 0.2652, 0.4319, 0.7691], ["Be", 0.673, 0.1887, 0.2057], ["Ti", 0.3141, 0.6449, 0.2738], ["Ti", 0.9681, 0.9958, 0.3819], ["Ti", 0.1092, 0.7479, 0.7534], ["O", 0.7055, 0.2582, 0.0897], ["O", 0.0181, 0.1651, 0.0433], ["O", 0.2667, 0.1885, 0.3784], ["O", 0.2492, 0.2745, 0.9425], ["O", 0.972, 0.544, 0.2793], ["O", 0.7719, 0.7078, 0.2615], ["O", 0.4004, 0.1443, 0.1021], ["O", 0.9205, 0.3228, 0.6591], ["O", 0.5816, 0.3777, 0.5042], ["Ti", 0.6937, 0.4014, 0.3787], ["Be", 0.9819, 0.7557, 0.0113], ["Be", 0.0045, 0.5733, 0.8444], ["Ti", 0.3635, 0.0675, 0.428], ["O", 0.4758, 0.1443, 0.5162], ["O", 0.8354, 0.4742, 0.0604], ["O", 0.2712, 0.5557, 0.5476], ["O", 0.4539, 0.5747, 0.2707], ["O", 0.0221, 0.1456, 0.4328], ["O", 0.2715, 0.965, 0.4977], ["Be", 0.3741, 0.0246, 0.0324], ["Be", 0.941, 0.5388, 0.4362], ["O", 0.8472, 0.4262, 0.4294], ["O", 0.0681, 0.443, 0.0653], ["Be", 0.7777, 0.5061, 0.9372], ["Ti", 0.3372, 0.2802, 0.0819], ["Ti", 0.6704, 0.2629, 0.9293], ["Ti", 0.7997, 0.2052, 0.6697], ["O", 0.5124, 0.4347, 0.6992], ["O", 0.8644, 0.9572, 0.266], ["O", 0.229, 0.8385, 0.8024], ["O", 0.3796, 0.2533, 0.7145]]}, "structure_after_r2scan": {"lattice_angstrom": [[11.244, -0.221, 0.16], [-0.221, 11.42, -0.354], [0.16, -0.354, 11.548]], "sites_fractional": [["Ti", 0.9278, 0.2942, 0.4826], ["Be", 0.7956, 0.5563, 0.7505], ["Ti", 0.0851, 0.426, 0.2334], ["O", 0.0513, 0.9962, 0.8861], ["Be", 0.9254, 0.352, 0.7895], ["O", 0.8736, 0.0618, 0.7069], ["Be", 0.2402, 0.682, 0.5116], ["Ti", 0.4465, 0.5814, 0.075], ["O", 0.3869, 0.0386, 0.8901], ["O", 0.0249, 0.6989, 0.8928], ["O", 0.2778, 0.7491, 0.4032], ["Ti", 0.229, 0.0041, 0.8506], ["O", 0.888, 0.9169, 0.5051], ["O", 0.0772, 0.8656, 0.4057], ["O", 0.1971, 0.2895, 0.1899], ["O", 0.6993, 0.481, 0.2231], ["Ti", 0.5738, 0.6721, 0.8241], ["O", 0.9674, 0.8217, 0.7047], ["Be", 0.7089, 0.4134, 0.0912], ["Ti", 0.076, 0.2905, 0.9897], ["Be", 0.2139, 0.8674, 0.4336], ["Ti", 0.0682, 0.0192, 0.0683], ["O", 0.803, 0.1944, 0.5092], ["O", 0.9169, 0.6591, 0.4763], ["Ti", 0.4513, 0.4083, 0.8494], ["O", 0.0914, 0.0451, 0.2328], ["O", 0.2004, 0.5252, 0.2861], ["Be", 0.4916, 0.1253, 0.8894], ["Ti", 0.9807, 0.7897, 0.5286], ["O", 0.8906, 0.4914, 0.8197], ["O", 0.6199, 0.0887, 0.9193], ["O", 0.501, 0.2605, 0.9028], ["O", 0.5564, 0.8009, 0.2925], ["O", 0.4641, 0.5836, 0.9086], ["O", 0.7535, 0.5431, 0.6292], ["Ti", 0.6026, 0.6558, 0.278], ["O", 0.1813, 0.3337, 0.6294], ["Ti", 0.6396, 0.9354, 0.9658], ["O", 0.2238, 0.9954, 0.0253], ["Ti", 0.2308, 0.2817, 0.7632], ["Ti", 0.9179, 0.9559, 0.8022], ["O", 0.4125, 0.4196, 0.0583], ["O", 0.0193, 0.3086, 0.325], ["O", 0.0258, 0.4605, 0.501], ["O", 0.6539, 0.4218, 0.9439], ["Ti", 0.1475, 0.4818, 0.5995], ["Ti", 0.5461, 0.9471, 0.2106], ["O", 0.6478, 0.0666, 0.1926], ["O", 0.7018, 0.8648, 0.0952], ["O", 0.1377, 0.7426, 0.5831], ["O", 0.6217, 0.5779, 0.4237], ["Ti", 0.606, 0.5428, 0.5852], ["O", 0.5459, 0.6699, 0.6726], ["O", 0.5714, 0.8246, 0.8711], ["O", 0.4814, 0.9377, 0.0654], ["O", 0.8153, 0.2675, 0.837], ["O", 0.7946, 0.9279, 0.894], ["O", 0.0995, 0.5759, 0.7332], ["O", 0.6318, 0.2738, 0.3003], ["O", 0.9278, 0.6927, 0.1079], ["O", 0.0515, 0.3212, 0.8412], ["Ti", 0.1305, 0.1849, 0.3114], ["O", 0.6406, 0.2132, 0.7008], ["O", 0.4268, 0.0051, 0.3014], ["Ti", 0.8492, 0.574, 0.1853], ["Ti", 0.8347, 0.8315, 0.1672], ["Ti", 0.5231, 0.2731, 0.6199], ["O", 0.59, 0.6378, 0.1093], ["O", 0.2069, 0.1168, 0.755], ["O", 0.3213, 0.6758, 0.1265], ["O", 0.9726, 0.8842, 0.0639], ["O", 0.724, 0.6187, 0.8525], ["O", 0.2944, 0.4232, 0.8385], ["Be", 0.6588, 0.1984, 0.1896], ["Ti", 0.3103, 0.6423, 0.2767], ["Ti", 0.9689, 0.985, 0.3912], ["Ti", 0.1071, 0.7494, 0.7478], ["O", 0.7027, 0.2721, 0.0833], ["O", 0.0036, 0.1627, 0.0509], ["O", 0.2654, 0.1909, 0.3863], ["O", 0.2302, 0.2463, 0.9577], ["O", 0.9566, 0.5237, 0.2854], ["O", 0.7715, 0.7051, 0.2572], ["O", 0.3979, 0.1505, 0.0999], ["O", 0.9216, 0.3124, 0.6496], ["O", 0.577, 0.3843, 0.5114], ["Ti", 0.6715, 0.406, 0.3708], ["Be", 0.9895, 0.7558, 0.0099], ["Be", 0.0056, 0.5723, 0.835], ["Ti", 0.3665, 0.0796, 0.4308], ["O", 0.4801, 0.1521, 0.5226], ["O", 0.8238, 0.4911, 0.0473], ["O", 0.2705, 0.5593, 0.5373], ["O", 0.447, 0.5676, 0.264], ["O", 0.019, 0.1393, 0.4381], ["O", 0.2742, 0.9724, 0.494], ["Be", 0.3743, 0.0225, 0.0328], ["Be", 0.9278, 0.525, 0.4309], ["O", 0.8254, 0.4096, 0.4266], ["O", 0.0575, 0.4266, 0.0793], ["Be", 0.7667, 0.5111, 0.928], ["Ti", 0.3277, 0.2793, 0.0845], ["Ti", 0.674, 0.2596, 0.9245], ["Ti", 0.8011, 0.1928, 0.6706], ["O", 0.5373, 0.4465, 0.7192], ["O", 0.8656, 0.9463, 0.2745], ["O", 0.2248, 0.8483, 0.79], ["O", 0.3921, 0.2684, 0.7188]]}, "run_times": ["r²SCAN and HSE06 on the channel's crystal in our DFT code (8 atoms): 26 s on 16 vCPUs (Intel Xeon).", "melt and quench of the insulator on the channel with PET-MAD, 10 runs (228 atoms): 713 to 1,749 s each on 16 vCPUs (AMD EPYC, Intel Xeon).", "r²SCAN relaxation of the stack in our DFT code, 10 runs (228 atoms): 120 to 302 s each on 16 vCPUs (AMD EPYC, Intel Xeon).", "melt, quench and vibrations of the glass with PET-MAD, on its energy's gradient, 6 runs (108 atoms): 2,911 to 4,713 s each on 4 vCPUs (AMD EPYC).", "r²SCAN relaxation of the glass in our DFT code, 6 runs (108 atoms): 158 to 647 s each on 16 vCPUs (AMD EPYC, Intel Xeon).", "levels of the glass in our DFT code, once with HSE06 and twice with dielectric-dependent PBE0, 6 runs (108 atoms): 266 to 341 s each on 16 vCPUs (AMD EPYC)."]}